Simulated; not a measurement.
{"material": "amorphous Al₈₀La₂₀ oxide", "nominal_atomic_percent": {"Al": 32.0, "La": 8.0, "O": 60.0}, "how_its_cells_were_made": "The learned potential PET-MAD-S 1.6 cooled 6 melts of about 100 atoms (starting temperature 3300 to 3700 K) at 72 to 81 K/ps, with its pressure corrected to DFT's, to 45% of their starting temperature, and then to 300 K in a few ps. VASP, in r²SCAN+rVV10 without spin, then relaxed each glass's atoms and volume at 0 K. Springs kept the hot anions from pairing. So fast a quench leaves more disorder than a real glass has, and the composition may really crystallise or unmix.", "cell": "Number 2 of 6. One cell's values scatter about the glass's.", "atoms_in_the_cell": {"Al": 32, "La": 8, "O": 60}, "structure": {"method": "A learned potential's quench, last relaxed in r²SCAN+rVV10 by our DFT code.", "cubic_cell_side_angstrom": 10.853, "positions_angstrom": {"Al": [[0.03, 7.7, 5.23], [10.43, 1.59, 2.26], [10.63, 5.53, 8.89], [2.54, 6.03, 8.18], [10.66, 2.45, 10.18], [6.49, 10.43, 7.38], [6.66, 6.49, 3.18], [1.32, 4.82, 3.19], [6.12, 8.38, 0.59], [6.01, 1.93, 3.32], [2.9, 1.44, 3.49], [9.03, 9.81, 6.96], [7.98, 3.06, 0.66], [8.19, 2.33, 8.18], [5.91, 2.89, 9.36], [9.77, 5.95, 3.33], [8.53, 9.13, 10.03], [2.02, 1.64, 0.81], [2.43, 3.36, 5.89], [4.45, 8.16, 8.74], [0.61, 10.14, 0.49], [6.73, 8.2, 5.48], [10.56, 1.76, 7.24], [5.83, 2.31, 6.57], [1.02, 8.11, 2.85], [3.43, 0.99, 6.51], [1.49, 4.95, 0.17], [5.1, 10.32, 4.51], [8.88, 6.69, 6.65], [8.22, 6.22, 1.05], [10.39, 7.56, 0.29], [3.39, 9.55, 2.16]], "La": [[8.65, 3.35, 4.57], [6.86, 5.79, 9.01], [2.69, 3.01, 8.85], [1.26, 9.19, 7.88], [8.55, 9.97, 2.99], [4.53, 4.25, 1.56], [4.04, 10.8, 10.02], [3.44, 6.72, 5.04]], "O": [[5.12, 5.79, 3.54], [3.96, 6.95, 7.61], [8.63, 7.33, 10.4], [1.26, 3.2, 0.26], [7.51, 9.51, 0.56], [5.36, 4.29, 10.2], [4.05, 2.7, 6.63], [8.06, 9.72, 8.45], [4.86, 1.7, 8.77], [8.06, 5.4, 3.01], [8.05, 4.75, 0.17], [9.19, 2.76, 6.69], [0.91, 0.9, 10.41], [7.5, 9.73, 6.0], [2.95, 8.77, 9.42], [7.39, 7.91, 3.9], [2.34, 10.57, 1.12], [2.74, 8.22, 3.06], [0.76, 6.51, 3.61], [1.41, 1.8, 2.51], [7.15, 6.95, 6.62], [1.62, 7.99, 5.87], [0.92, 6.69, 8.2], [1.22, 2.56, 6.99], [10.5, 4.29, 3.16], [10.35, 9.19, 10.13], [0.83, 8.43, 1.15], [0.15, 3.86, 9.1], [4.78, 9.3, 1.16], [10.32, 10.78, 1.67], [9.1, 5.73, 8.07], [10.38, 0.02, 6.85], [5.67, 7.61, 9.91], [5.06, 0.38, 6.05], [2.69, 5.22, 9.76], [6.86, 2.78, 2.01], [0.12, 5.99, 10.63], [5.27, 9.61, 8.24], [9.6, 7.0, 1.86], [6.43, 2.65, 4.91], [2.65, 0.27, 7.87], [6.65, 3.55, 7.8], [9.8, 8.24, 6.65], [6.61, 6.91, 1.45], [10.59, 8.81, 3.88], [9.68, 6.24, 5.14], [3.67, 10.66, 3.52], [2.48, 1.56, 5.13], [6.37, 0.2, 3.52], [9.64, 2.45, 0.86], [4.32, 2.37, 3.01], [7.46, 2.35, 9.95], [9.73, 1.67, 8.86], [2.4, 4.31, 4.41], [5.09, 8.65, 5.09], [9.31, 1.43, 3.58], [2.26, 5.12, 1.74], [2.62, 4.79, 6.98], [3.6, 2.09, 0.27], [7.11, 1.19, 7.35]]}}, "density": {"method": "The volume that VASP's r²SCAN+rVV10 gave after the learned potential's quench.", "known_error": "It was 4% from the measured density (root mean square) in 45 oxide glasses and dense films.", "g_per_cm3": 3.81}, "thermal_conductivity": {"method": "Calculated by the harmonic theory of Allen and Feldman, in r²SCAN+rVV10 without spin, by our plane-wave PAW DFT code. That relaxed the cell's atoms again at its volume, to 0.003 eV/Å, and found its force constants by perturbation theory, at 500 eV and Γ. They were interpolated to 4×4×4 wavevectors, with the long-ranged forces of the Born charges. A mode's diffusivity sums its couplings to the others by the heat flux, and we gave that sum's delta function a Gaussian's standard deviation of 1.4 meV, which is four spacings of the lower half of the modes. The modes have Bose–Einstein statistics, and the structure is frozen at every temperature. Anharmonicity, the long free paths of sound waves, any electrons' heat and a film's interfaces are left out.", "known_error": "It usually reads low, and it failed its check on films. For about 55 bulk oxide glasses at room temperature, it gave a median 0.8 of the measured value, and 0.65 to 1.1 for eight in ten. About a quarter of those were measured as diffusivities, which we multiplied by our own heat capacities. For 19 oxide and nitride films the median was 0.8 too, but that range was 0.5 to 1.6, and it predicted the changes between one laboratory's films no better than assuming none. In–Zn and In–Ga–Zn oxides read 0.45 to 0.75, and no oxide of Hf or Zr could be checked. Other temperatures are nearly unchecked, and the cold values can be much lower still, as Si₃N₄'s was at 100 K.", "at_300_k_w_per_m_k": 1.0, "along_x_y_and_z_at_300_k_w_per_m_k": [1.03, 0.908, 1.08], "by_temperature_w_per_m_k": {"100 K": 0.424, "150 K": 0.638, "200 K": 0.8, "250 K": 0.918, "300 K": 1.0, "400 K": 1.12, "500 K": 1.18, "600 K": 1.22}}, "dielectric_response": {"method": "Perturbation theory in r²SCAN+rVV10 by our DFT code, on a shifted 2×2×2 mesh, with the ions' part from the harmonic modes at Γ. One soft mode can dominate that part in a cell.", "known_error": "These weren't themselves checked against measurements. In 356 oxide cells both constants were a median 2% above those of a method in VASP, whose static constant erred by about 25% against measured oxides. That one was 1.6 to 1.8 times too high for five of nine films with much La or Zr, and only 0.4 to 0.6 of the four highest measured constants, those of Nb₂O₅, SrTa₂O₆, LaLuO₃ and a bismuth borate.", "electronic_dielectric_constant": 3.03, "static_dielectric_constant": 11.5, "mean_born_charges_e": {"Al": 2.67, "La": 3.95, "O": -1.95}}, "run_times": ["r²SCAN+rVV10 relaxation, perturbation theory with a field and Allen–Feldman sums in our DFT code (100 atoms): 395 s on 16 vCPUs (AMD EPYC)."]}